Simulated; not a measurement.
{"formula": "CsLiPu2F8", "space_group": "P2/m", "property": "magnetic ground state among collinear orders", "method": {"name": "r²SCAN", "program": "dft", "known_error": "On compounds of Ce, Yb and the actinides in our tests, it told rightly whether a magnet has a net moment or is an antiferromagnet in 29 of 41, and gave moments to 30 of 43 that have no magnetic order."}, "notes": ["The moments are spins alone, and a site's is that within a sphere whose radius is about 0.4 of its atom's shortest bond.", "The values with spin–orbit coupling rest on a further run, with no atom moved and the spins started along c. All the others leave it out. A small change in an actinide's spin doesn't show that the coupling matters little.", "A partly filled 5f shell has several states in r²SCAN, and a calculation can end in one that is up to 0.1 eV per atom above the lowest, with another gap and another ranking of the magnetic orders.", "The moments on plutonium are the spins alone, without the orbital moment, which opposes the spin and is usually as large or larger. The real moments on plutonium, and their order, may be quite different, or they may vanish. With five 5f electrons plutonium's real moment is about 1 μB at most, and with six it is zero, so a larger spin here doesn't mean a larger real moment.", "r²SCAN puts the filled 5f levels of plutonium too high and the empty ones too low, so the real gap may be much wider than r²SCAN's, as it was by 1.5 to 2 eV in our tests of three dioxides.", "With spin–orbit coupling a gap in r²SCAN is usually too narrow, so it needn't be nearer the real one than the gap without."], "caution": "Some of these results are doubtful; see the notes after them.", "structure": {"cell": {"a": 6.664, "b": 4.111, "c": 7.709, "beta": 102.64}, "sites": [["Cs", "1a", 0, 0, 0], ["Li", "1c", 0, 0, 0.5], ["Pu", "2n", 0.451, 0.5, 0.7336], ["F", "2m", 0.2114, 0, 0.6911], ["F", "2m", 0.3877, 0, 0.253], ["F", "2n", 0.2779, 0.5, 0.4405], ["F", "2n", 0.3049, 0.5, 0.9873]], "relaxed_in": "r²SCAN", "starting_structure": "a calculated one from the Alexandria database"}, "values": {"magnetic_order": "ferromagnetic", "kind_of_order_is_decided_in_this_method": false, "net_moment_μB_per_formula_unit": 10.0, "magnetisation_T": 0.57, "site_moments_μB": {"Pu": 4.41}, "with_spin_orbit": {"sizes_of_spin_moments_μB": {"Pu": 4.25}, "net_spin_moment_μB_per_formula_unit": 9.71}, "without_it_on_the_same_k_points": {"sizes_of_spin_moments_μB": {"Pu": 4.41}, "net_spin_moment_μB_per_formula_unit": 10.0}, "list_of_orders": [{"order": "spins opposed in all of the Pu–Pu pairs at 3.80 Å, none at 4.11 Å and all at 6.30 Å", "energy_meV_per_magnetic_atom": -0.2}, {"order": "spins opposed in all of the Pu–Pu pairs at 3.80 Å, none at 4.11 Å and none at 6.30 Å", "energy_meV_per_magnetic_atom": -0.2}, {"order": "spins opposed in none of the Pu–Pu pairs at 3.80 Å, none at 4.11 Å and all at 6.30 Å", "energy_meV_per_magnetic_atom": 0.0}, {"order": "parallel spins", "energy_meV_per_magnetic_atom": 0}]}, "ground_state": {"method": "r²SCAN", "program": "dft", "energy_above_hull_meV_per_atom": 109}, "notes_on_the_results": {"notes": ["By their coarse meshes of k-points, the list's energies can be several meV off.", "The lowest orders that were compared lie within 1 meV per magnetic atom of each other, so in this method the crystal would order only below about 10 K, if at all, unless other pairs of spins couple more strongly.", "The crystal's relaxation moved far from the starting structure.", "The crystal's relaxation began in space group P-1 with 12 atoms in the primitive cell, and ended within 0.03 Å of the higher symmetry of space group P2/m.", "The magnetic order is undecided, since the lowest states are too close to rank with confidence. One of them has opposed spins and no net moment, and the values are for another.", "No state is clearly lower than this one, of those found from 21 collinear starts. The list's distances and energies, per Pu, are from rougher runs with fewer k-points, on the structure relaxed from parallel spins. With the two compared states relaxed and with the full k-points, the best other state lies 0.1 meV per Pu lower. That is so slight that parallel spins are shown by convention. In the rougher runs, an opposed order at +0.2 meV per Pu has a gap in r²SCAN that is 0.19 eV wider than parallel spins'. The list leaves out further states, from 0.0 up."]}}